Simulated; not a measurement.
{"formula": "YN", "space_group": "Fm-3m", "property": "relaxed structure and ground state", "method": {"name": "RPBE", "program": "dft", "in_general": "The crystal is relaxed with density functional theory in a plane-wave PAW code, using RPBE, a GGA functional, with spin. DFT starts from a learned potential's guess (PET-MAD or PET-OMat) where that lies near the starting structure, and from the starting structure too where the guess goes far. A few collinear magnetic orders are tried wherever a moment survives, and the relaxation keeps the starting symmetry unless such an order lowers it. All this is at 0 K, for perfectly ordered crystals, without zero-point energy, spin–orbit coupling, a Hubbard U or long-range dispersion forces."}, "structure": {"cell": {"a": 4.94}, "sites": [["Y", "4a", 0, 0, 0], ["N", "4b", 0.5, 0.5, 0.5]], "relaxed_in": "RPBE", "starting_structure": "a measured one from the Crystallography Open Database", "before_relaxation": {"space_group": "Fm-3m", "cell": {"a": 4.894}, "sites": [["Y", "4a", 0, 0, 0], ["N", "4b", 0.5, 0.5, 0.5]]}}, "values": {"volume_Å3_per_atom": 15.07, "density_g_per_cm3": 5.67, "formation_energy_eV_per_atom": -1.534, "band_gap_eV": 0.29, "least_direct_gap_eV": 0.7, "magnetic_order": "none"}, "measured": ["Measured at an unlisted temperature: a = 4.894 Å (High Temperatures-High Pressures 22, 453, 1990; COD 1538753). The relaxed volume is 2.9% larger."], "notes_on_the_results": {"notes": ["Relaxed YN: space group Fm-3m, 2 atoms in the primitive cell, 15.07 Å³ per atom, 5.67 g/cm³", "Neighbours: Y has 6 N at 2.47 Å and 12 Y at 3.49 Å [YN₆ octahedron]. N has 6 Y at 2.47 Å.", "Formation energy: −1.534 eV per atom, from hcp Y (space group P6_3/mmc) and N₂ molecules.", "Magnetism: no moments survive from a start with parallel spins.", "Band gap (RPBE): 0.29 eV, indirect, from Γ to X. The least direct gap is 0.70 eV, at X."]}, "run_times": {"this_calculation": ["RPBE single point, 5 runs (2 atoms): from 1 s (7×7×7 k-mesh, spin-polarised) to 1 s (7×7×7 k-mesh, light settings) on 4 vCPUs (AMD EPYC), summing to 5 s.", "RPBE relaxation (2 atoms, 9×9×9 k-mesh, 5 steps): 2 s on 4 vCPUs (AMD EPYC).", "RPBE single point with band energies, 2 runs (2 atoms, 9×9×9 k-mesh): 1 s (bands at 133 k-points) and 1 s (bands at 13 k-points) on 4 vCPUs (AMD EPYC).", "Together these used 36 vCPU-seconds."]}}